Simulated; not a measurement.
{"formula": "RbCu2VS4", "space_group": "Ama2", "property": "point defect", "of": {"defect": "S vacancy", "site": ["S", "4b", 0.25, 0.2991, 0.5096]}, "method": {"name": "r²SCAN supercell at one k-point, searched from several starting structures in PBEsol, corrected for its size, and set against HSE06's band edges", "program": "VASP 6.6.1, with our DFT code for the band edges and the permittivity, and pydefect 0.10.1 for the correction", "known_error": "Seven anion vacancies' levels were 0.6 eV from measured ones on average; formation energies were 0.5 eV off for Schottky and Frenkel pairs, nearly all in halides, and a like calculation of neutral oxygen vacancies was 0.8 eV off."}, "notes": ["The remaining notes are on the crystal's structure and ground state.", "r²SCAN puts Cu's and Ag's filled d levels too high, so such a compound's gap is typically 0.6 to 1.1 eV too narrow, and can close."], "caution": "Some of these results are doubtful; see the notes after them.", "values": {"host_band_gap_eV": 2.15, "stable_charges": [1, 0], "further_charges_may_be_stable": true, "transition_levels": [{"charges": "+1/0", "above_valence_band_eV": 1.17, "below_conduction_band_eV": 0.97}], "formation_energy_with_fermi_level_at_valence_band_top_eV": {"+1": 0.88, "0": 2.05}, "formation_energy_with_fermi_level_in_mid_gap_eV": 1.95, "growth_for_these_energies": {"favours_the_defect": "most", "chemical_potentials_from_elements_at_0_K_eV": {"S": -1.13}, "in_equilibrium_with": ["elemental Cu", "solid Rb₂CuVS₄ from the Materials Project", "solid V₃S₄ from the Materials Project"]}, "opposite_growth": {"chemical_potentials_from_elements_at_0_K_eV": {"S": 0.0}, "in_equilibrium_with": ["elemental S"], "adds_to_formation_energy_eV": 1.13}, "unpaired_electrons": {"+1": 1, "0": 0}, "capture_of_a_carrier": {"charge_before": 0, "captures": "hole", "zero_phonon_line_eV": 1.17, "relaxation_energy_eV": 0.42, "mean_phonon_energy_meV": 19, "huang_rhys_factor": 22.5, "classical_barrier_to_nonradiative_capture_eV": 0.34, "emission_peak_if_radiative_eV": 0.75, "emission_width_at_300_K_eV": 0.35}}, "structure": {"cell": {"a": 7.404, "b": 18.397, "c": 5.391}, "sites": [["Rb", "4b", 0.25, 0.1826, 0], ["Cu", "4a", 0, 0, 0.2629], ["Cu", "4b", 0.25, 0.396, 0.2464], ["V", "4b", 0.25, 0.3934, 0.7468], ["S", "4b", 0.25, 0.2991, 0.5096], ["S", "4b", 0.25, 0.4927, 0.5137], ["S", "8c", 0.0095, 0.3942, 0.9814]], "relaxed_in": "r²SCAN", "starting_structure": "a measured one from the Crystallography Open Database"}, "ground_state": {"method": "r²SCAN", "program": "our DFT code", "energy_above_hull_meV_per_atom": 0, "magnetic_order": "none"}, "notes_on_the_results": {"notes": ["Charges from +2 to 0 were calculated, in a supercell of 64 atoms whose images lie 12.1 Å apart. There, at one mean-value k-point, away from Γ, VASP relaxed eight defect structures with PBEsol, and then, with r²SCAN, the best at each charge that the defect held. A relaxation stops, often at its first step in the second functional, once it is predicted to gain under 4 meV more in the first or 8 meV in the second, and that gain is counted. One that runs out of steps may have up to 50 meV left. The size correction (after Kumagai and Oba) uses a static permittivity of 7.5 to 8.7 by axis. Of three sites it is on the one that is lowest at a charge of +2, by 0.20 and 0.47 eV in PBEsol. Its other charges were started only there, and on another site its levels may differ.", "Aligned by the mean electrostatic potential, HSE06's valence-band top lies 0.53 eV below r²SCAN's, and its conduction-band bottom 0.34 eV above r²SCAN's, whose gap is 1.28 eV with the supercell's settings. Unless it is said below, a deep level stays put while those edges move, so its depth changes by that edge's shift.", "At a charge of +1, with one unpaired electron and 78% of the atoms' spin on one V, its nearest V (at first 2.15 Å away) moves about 0.15 Å outwards, and its nearest Cu (at first 2.28 Å away) moves about 0.5 Å outwards. At a charge of 0, its nearest V (at first 2.15 Å away) moves about 0.15 Å outwards, and its nearest Cu (at first 2.28 Å away) moves by under 0.05 Å on average.", "At a charge of 0 the defect can capture a hole from the valence-band top, which frees 1.17 eV. The atoms then move, by 5.1 amu^½ Å in mass-weighted distance, and give 0.42 eV to phonons, so the emission peaks at 0.75 eV. Of that relaxation, 0.08 eV is the correction for the cell's size, mostly for the ions' polarisation beyond it. The motion and its forces are only those within the cell. By the forces that set off that motion, the phonons' mean energy is 19 meV, and so the Huang–Rhys factor is 23. That makes the band 0.21 eV wide at half its height in the cold, and 0.35 eV at 300 K. The two states' parabolas cross 0.34 eV up, which is the classical barrier to capture without light. Any error in HSE06's gap passes into these energies. Stiff modes rule the phonons' mean energy, so the Huang–Rhys factor is a lower bound. In our tests in GaN, this method's emission peaks were 0.15 to 0.9 eV too low.", "No run was made at a negative charge, since the search stops where PBEsol shows no level of the defect's own for more electrons, so such a state isn't ruled out.", "These numbers aren't settled, and are only for information. With the Fermi level at the valence-band top, the formation energy came out at 1.39 eV at a charge of +2."]}, "run_times": {"this_property": ["Our DFT code, r²SCAN single point (16 atoms, 36 k-points): 36 s on 4 vCPUs (Intel Xeon Platinum 8259CL).", "Our DFT code, HSE06 single point with band energies (16 atoms, 48 k-points, bands at 1 k-point): 4.1 min on 16 vCPUs (AMD EPYC).", "Our DFT code, r²SCAN single point with band energies (16 atoms, 48 k-points, bands at 4 k-points): 18 s on 4 vCPUs (AMD EPYC).", "Our DFT code, r²SCAN DFPT Γ-point phonons, permittivity and Born charges with their ground state (16 atoms, 72 k-points, further k-points of its own for the field's response): 4.0 min on 4 vCPUs (AMD EPYC 9R45).", "pydefect, finite-size charge corrections, 10 runs: 2 to 3 s each on 4 vCPUs (AMD EPYC), summing to 22 s.", "Its runs, timed or not, include those on the perfect crystal, and any on an element, but not those behind its hull of competing phases."]}}